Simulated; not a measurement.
{"material": "amorphous Ba₀.₆Zr₀.₄O₁.₄ on GaN", "family": "amorphous insulators on GaN and silicon carbide", "design": {"channel": "GaN", "host": "Ba", "guest": "Zr", "share": 0.4, "nitrogen": 0}, "what": "one periodic stack of amorphous Ba₀.₆Zr₀.₄O₁.₄ and GaN(0001), with two interfaces", "formula": "Ba24Ga120Zr16H18N120O65", "method": "Quenched from the melt with the learned potential PET-MAD, and partly relaxed in r²SCAN with the channel's inner planes held. The barriers use this stack's line-up, HSE06 edges for the channel, and dielectric-dependent PBE0 edges for the vibrating glass. The channel is two mirrored halves, whose backs are capped with hydrogen and face each other across a gap.", "check_against_measurements": {"summary": "Barriers for holes were compared with 18 photoemission values from three groups, mostly of simple oxides on GaN. A change of insulator within one group's values was 0.63 eV off, against 1.03 eV for predicting no change, but among the metal oxides alone it was hardly better than predicting no change. Barriers for electrons failed the same check (1.6 eV off, no better than no change), and oxynitrides, the interface's own dipole and the other properties are unchecked.", "properties": {"barrier for holes": {"bar": "missed, with an error in a change of 0.63 eV, where 0.5 was allowed and predicting no change gives 1.03", "least_change_taken_as_resolved": "0.65 eV"}}, "failed": {"barrier for electrons": "an error in a change of 1.63 eV, against a bar of 0.50 and 1.60 for predicting no change"}}, "known_limit": "Against 12 measured cases on GaN and SiC, ten of this method's conduction edges were within about 0.8 eV, as often high as low. MgO's was about 3 eV too low, and that of an oxide of Al and Ti 1.5 eV too high. So a change in the barrier for electrons between insulators was no better than predicting none.", "caveats": ["By our own rule, a cell is partly crystallised if its cations' strongest Bragg peak is over half a perfect crystal's. Glassy ones have 0.15 to 0.4 of it, and some lie between.", "The hybrid's gaps of these glasses can miss those of real films by about 2 eV either way. Silica's is 9.9 eV against a measured 8.9 (Afanas'ev and Stesmans, 2000), and MgO's barriers on GaN are 2.3 eV for holes and 0.1 for electrons, against a measured 1.2 and 2.8 (Supardan and colleagues, 2019)."], "quench_ps": 13.8, "partly_crystallised": false, "strongest_bragg_peak_of_the_cations": 0.215, "barriers_ev": {"electrons": 1.336, "holes": 0.678}, "r2scan_gap_at_one_k_point_ev": 2.125, "largest_force_left_ev_angstrom": 0.398, "structure_from_learned_potential": {"lattice_angstrom": [[9.567, 5.524, 0.0], [-9.567, 5.524, 0.0], [0.0, 0.0, 50.629]], "sites_fractional": [["Ga", 0.9998, 0.5043, 0.557], ["Ga", 0.1636, 0.8358, 0.5549], ["Ga", 0.999, 0.0004, 0.5427], ["Ga", 0.1613, 0.3265, 0.5569], ["Ga", 0.33, 0.668, 0.5569], ["Ga", 0.3334, 0.1673, 0.5466], ["Ga", 0.4948, 0.5009, 0.5555], ["Ga", 0.6645, 0.8325, 0.5549], ["Ga", 0.4974, 0.0055, 0.5556], ["Ga", 0.67, 0.3354, 0.5547], ["Ga", 0.826, 0.6655, 0.5548], ["Ga", 0.8331, 0.1682, 0.5561], ["N", 0.1667, 0.6715, 0.5425], ["N", 0.3306, 0.9992, 0.5405], ["N", 0.168, 0.1675, 0.5388], ["N", 0.3265, 0.4979, 0.5432], ["N", 0.4981, 0.8367, 0.5432], ["N", 0.5003, 0.3358, 0.5419], ["N", 0.661, 0.6655, 0.5411], ["N", 0.8305, 0.9998, 0.5408], ["N", 0.6657, 0.1667, 0.5419], ["N", 0.8333, 0.5035, 0.5419], ["N", 0.9955, 0.83, 0.5407], ["N", 0.999, 0.3354, 0.5427], ["Ga", 0.1667, 0.666, 0.5039], ["Ga", 0.3333, 0.9977, 0.502], ["Ga", 0.1684, 0.1701, 0.5003], ["Ga", 0.3322, 0.5002, 0.5042], ["Ga", 0.4989, 0.8331, 0.504], ["Ga", 0.5031, 0.3366, 0.5025], ["Ga", 0.6662, 0.6667, 0.5031], ["Ga", 0.8286, 0.0001, 0.5019], ["Ga", 0.6666, 0.1665, 0.5035], ["Ga", 0.8345, 0.5005, 0.5036], ["Ga", 0.9994, 0.8289, 0.5018], ["Ga", 0.9998, 0.3341, 0.5042], ["N", 0.0, 0.5, 0.4902], ["N", 0.1667, 0.8333, 0.4902], ["N", 0.0, 0.0, 0.4902], ["N", 0.1667, 0.3333, 0.4902], ["N", 0.3333, 0.6667, 0.4902], ["N", 0.3333, 0.1667, 0.4902], ["N", 0.5, 0.5, 0.4902], ["N", 0.6667, 0.8333, 0.4902], ["N", 0.5, 0.0, 0.4902], ["N", 0.6667, 0.3333, 0.4902], ["N", 0.8333, 0.6667, 0.4902], ["N", 0.8333, 0.1667, 0.4902], ["Ga", 0.0, 0.5, 0.4516], ["Ga", 0.1667, 0.8333, 0.4516], ["Ga", 0.0, 0.0, 0.4516], ["Ga", 0.1667, 0.3333, 0.4516], ["Ga", 0.3333, 0.6667, 0.4516], ["Ga", 0.3333, 0.1667, 0.4516], ["Ga", 0.5, 0.5, 0.4516], ["Ga", 0.6667, 0.8333, 0.4516], ["Ga", 0.5, 0.0, 0.4516], ["Ga", 0.6667, 0.3333, 0.4516], ["Ga", 0.8333, 0.6667, 0.4516], ["Ga", 0.8333, 0.1667, 0.4516], ["N", 0.1667, 0.6667, 0.4389], ["N", 0.3333, 1.0, 0.4389], ["N", 0.1667, 0.1667, 0.4389], ["N", 0.3333, 0.5, 0.4389], ["N", 0.5, 0.8333, 0.4389], ["N", 0.5, 0.3333, 0.4389], ["N", 0.6667, 0.6667, 0.4389], ["N", 0.8333, 1.0, 0.4389], ["N", 0.6667, 0.1667, 0.4389], ["N", 0.8333, 0.5, 0.4389], ["N", 0.0, 0.8333, 0.4389], ["N", 1.0, 0.3333, 0.4389], ["Ga", 0.1667, 0.6667, 0.4003], ["Ga", 0.3333, 1.0, 0.4003], ["Ga", 0.1667, 0.1667, 0.4003], ["Ga", 0.3333, 0.5, 0.4003], ["Ga", 0.5, 0.8333, 0.4003], ["Ga", 0.5, 0.3333, 0.4003], ["Ga", 0.6667, 0.6667, 0.4003], ["Ga", 0.8333, 1.0, 0.4003], ["Ga", 0.6667, 0.1667, 0.4003], ["Ga", 0.8333, 0.5, 0.4003], ["Ga", 0.0, 0.8333, 0.4003], ["Ga", 1.0, 0.3333, 0.4003], ["N", 0.0, 0.5, 0.3876], ["N", 0.1667, 0.8333, 0.3876], ["N", 0.0, 0.0, 0.3876], ["N", 0.1667, 0.3333, 0.3876], ["N", 0.3333, 0.6667, 0.3876], ["N", 0.3333, 0.1667, 0.3876], ["N", 0.5, 0.5, 0.3876], ["N", 0.6667, 0.8333, 0.3876], ["N", 0.5, 0.0, 0.3876], ["N", 0.6667, 0.3333, 0.3876], ["N", 0.8333, 0.6667, 0.3876], ["N", 0.8333, 0.1667, 0.3876], ["Ga", 0.0, 0.5, 0.349], ["Ga", 0.1667, 0.8333, 0.349], ["Ga", 0.0, 0.0, 0.349], ["Ga", 0.1667, 0.3333, 0.349], ["Ga", 0.3333, 0.6667, 0.349], ["Ga", 0.3333, 0.1667, 0.349], ["Ga", 0.5, 0.5, 0.349], ["Ga", 0.6667, 0.8333, 0.349], ["Ga", 0.5, 0.0, 0.349], ["Ga", 0.6667, 0.3333, 0.349], ["Ga", 0.8333, 0.6667, 0.349], ["Ga", 0.8333, 0.1667, 0.349], ["N", 0.1667, 0.6667, 0.3363], ["N", 0.3333, 1.0, 0.3363], ["N", 0.1667, 0.1667, 0.3363], ["N", 0.3333, 0.5, 0.3363], ["N", 0.5, 0.8333, 0.3363], ["N", 0.5, 0.3333, 0.3363], ["N", 0.6667, 0.6667, 0.3363], ["N", 0.8333, 1.0, 0.3363], ["N", 0.6667, 0.1667, 0.3363], ["N", 0.8333, 0.5, 0.3363], ["N", 0.0, 0.8333, 0.3363], ["N", 1.0, 0.3333, 0.3363], ["H", 0.3333, 1.0, 0.3162], ["H", 0.1667, 0.1667, 0.3162], ["H", 0.3333, 0.5, 0.3162], ["H", 0.5, 0.8333, 0.3162], ["H", 0.6667, 0.6667, 0.3162], ["H", 0.6667, 0.1667, 0.3162], ["H", 0.8333, 0.5, 0.3162], ["H", 0.0, 0.8333, 0.3162], ["H", 1.0, 0.3333, 0.3162], ["Ga", 0.9844, 0.4847, 0.002], ["Ga", 0.1707, 0.8369, 0.9947], ["Ga", 0.0033, 0.0086, 0.9969], ["Ga", 0.1614, 0.3342, 0.0001], ["Ga", 0.3474, 0.664, 0.0], ["Ga", 0.3395, 0.1769, 0.9976], ["Ga", 0.5041, 0.5205, 0.0023], ["Ga", 0.6463, 0.8176, 0.0007], ["Ga", 0.5088, 0.0069, 0.9989], ["Ga", 0.6936, 0.3468, 0.0005], ["Ga", 0.8408, 0.6755, 0.9986], ["Ga", 0.8266, 0.166, 0.008], ["N", 0.1672, 0.6596, 0.0081], ["N", 0.3379, 0.0062, 0.0099], ["N", 0.1701, 0.1711, 0.012], ["N", 0.3273, 0.4931, 0.0144], ["N", 0.495, 0.8385, 0.0142], ["N", 0.5144, 0.3469, 0.0089], ["N", 0.6777, 0.6736, 0.0145], ["N", 0.8241, 0.9936, 0.0106], ["N", 0.6646, 0.1729, 0.0152], ["N", 0.8408, 0.5159, 0.0154], ["N", 0.0084, 0.8437, 0.0107], ["N", 0.9975, 0.3286, 0.0151], ["Ga", 0.1673, 0.6672, 0.0497], ["Ga", 0.3332, 0.0004, 0.0495], ["Ga", 0.1672, 0.1668, 0.0505], ["Ga", 0.3321, 0.4991, 0.0522], ["Ga", 0.4995, 0.8344, 0.0519], ["Ga", 0.5018, 0.3348, 0.0501], ["Ga", 0.6694, 0.6675, 0.0521], ["Ga", 0.8329, 0.9965, 0.0511], ["Ga", 0.664, 0.1669, 0.053], ["Ga", 0.8337, 0.5024, 0.0526], ["Ga", 0.0016, 0.8346, 0.0496], ["Ga", 0.0019, 0.3346, 0.0531], ["N", 0.0, 0.5, 0.0639], ["N", 0.1667, 0.8333, 0.0639], ["N", 0.0, 0.0, 0.0639], ["N", 0.1667, 0.3333, 0.0639], ["N", 0.3333, 0.6667, 0.0639], ["N", 0.3333, 0.1667, 0.0639], ["N", 0.5, 0.5, 0.0639], ["N", 0.6667, 0.8333, 0.0639], ["N", 0.5, 0.0, 0.0639], ["N", 0.6667, 0.3333, 0.0639], ["N", 0.8333, 0.6667, 0.0639], ["N", 0.8333, 0.1667, 0.0639], ["Ga", 0.0, 0.5, 0.1026], ["Ga", 0.1667, 0.8333, 0.1026], ["Ga", 0.0, 0.0, 0.1026], ["Ga", 0.1667, 0.3333, 0.1026], ["Ga", 0.3333, 0.6667, 0.1026], ["Ga", 0.3333, 0.1667, 0.1026], ["Ga", 0.5, 0.5, 0.1026], ["Ga", 0.6667, 0.8333, 0.1026], ["Ga", 0.5, 0.0, 0.1026], ["Ga", 0.6667, 0.3333, 0.1026], ["Ga", 0.8333, 0.6667, 0.1026], ["Ga", 0.8333, 0.1667, 0.1026], ["N", 0.1667, 0.6667, 0.1152], ["N", 0.3333, 1.0, 0.1152], ["N", 0.1667, 0.1667, 0.1152], ["N", 0.3333, 0.5, 0.1152], ["N", 0.5, 0.8333, 0.1152], ["N", 0.5, 0.3333, 0.1152], ["N", 0.6667, 0.6667, 0.1152], ["N", 0.8333, 1.0, 0.1152], ["N", 0.6667, 0.1667, 0.1152], ["N", 0.8333, 0.5, 0.1152], ["N", 0.0, 0.8333, 0.1152], ["N", 1.0, 0.3333, 0.1152], ["Ga", 0.1667, 0.6667, 0.1539], ["Ga", 0.3333, 1.0, 0.1539], ["Ga", 0.1667, 0.1667, 0.1539], ["Ga", 0.3333, 0.5, 0.1539], ["Ga", 0.5, 0.8333, 0.1539], ["Ga", 0.5, 0.3333, 0.1539], ["Ga", 0.6667, 0.6667, 0.1539], ["Ga", 0.8333, 1.0, 0.1539], ["Ga", 0.6667, 0.1667, 0.1539], ["Ga", 0.8333, 0.5, 0.1539], ["Ga", 0.0, 0.8333, 0.1539], ["Ga", 1.0, 0.3333, 0.1539], ["N", 0.0, 0.5, 0.1665], ["N", 0.1667, 0.8333, 0.1665], ["N", 0.0, 0.0, 0.1665], ["N", 0.1667, 0.3333, 0.1665], ["N", 0.3333, 0.6667, 0.1665], ["N", 0.3333, 0.1667, 0.1665], ["N", 0.5, 0.5, 0.1665], ["N", 0.6667, 0.8333, 0.1665], ["N", 0.5, 0.0, 0.1665], ["N", 0.6667, 0.3333, 0.1665], ["N", 0.8333, 0.6667, 0.1665], ["N", 0.8333, 0.1667, 0.1665], ["Ga", 0.0, 0.5, 0.2052], ["Ga", 0.1667, 0.8333, 0.2052], ["Ga", 0.0, 0.0, 0.2052], ["Ga", 0.1667, 0.3333, 0.2052], ["Ga", 0.3333, 0.6667, 0.2052], ["Ga", 0.3333, 0.1667, 0.2052], ["Ga", 0.5, 0.5, 0.2052], ["Ga", 0.6667, 0.8333, 0.2052], ["Ga", 0.5, 0.0, 0.2052], ["Ga", 0.6667, 0.3333, 0.2052], ["Ga", 0.8333, 0.6667, 0.2052], ["Ga", 0.8333, 0.1667, 0.2052], ["N", 0.1667, 0.6667, 0.2178], ["N", 0.3333, 1.0, 0.2178], ["N", 0.1667, 0.1667, 0.2178], ["N", 0.3333, 0.5, 0.2178], ["N", 0.5, 0.8333, 0.2178], ["N", 0.5, 0.3333, 0.2178], ["N", 0.6667, 0.6667, 0.2178], ["N", 0.8333, 1.0, 0.2178], ["N", 0.6667, 0.1667, 0.2178], ["N", 0.8333, 0.5, 0.2178], ["N", 0.0, 0.8333, 0.2178], ["N", 1.0, 0.3333, 0.2178], ["H", 0.3333, 1.0, 0.238], ["H", 0.1667, 0.1667, 0.238], ["H", 0.3333, 0.5, 0.238], ["H", 0.5, 0.8333, 0.238], ["H", 0.6667, 0.6667, 0.238], ["H", 0.6667, 0.1667, 0.238], ["H", 0.8333, 0.5, 0.238], ["H", 0.0, 0.8333, 0.238], ["H", 1.0, 0.3333, 0.238], ["O", 0.1728, 0.8341, 0.9588], ["Zr", 0.74, 0.3304, 0.8948], ["Ba", 0.2979, 0.4073, 0.808], ["O", 0.8058, 0.8042, 0.6437], ["O", 0.8516, 0.6903, 0.8018], ["O", 0.1237, 0.1365, 0.9103], ["Zr", 0.4201, 0.8234, 0.7973], ["O", 0.9663, 0.8528, 0.8767], ["Zr", 0.2107, 0.2566, 0.9416], ["O", 0.0085, 0.522, 0.5924], ["O", 0.6753, 0.8268, 0.5911], ["O", 0.4718, 0.9201, 0.7563], ["O", 0.3598, 0.3054, 0.7505], ["Zr", 0.6286, 0.3171, 0.6267], ["O", 0.3791, 0.785, 0.835], ["O", 0.1359, 0.9556, 0.7514], ["O", 0.9418, 0.4855, 0.7057], ["Zr", 0.6508, 0.6578, 0.6128], ["O", 0.7899, 0.0665, 0.8433], ["O", 0.7259, 0.3418, 0.857], ["O", 0.8396, 0.3683, 0.9747], ["O", 0.3531, 0.8662, 0.6395], ["O", 0.0067, 0.0535, 0.962], ["Zr", 0.6675, 0.7929, 0.673], ["Ba", 0.9801, 0.1956, 0.8759], ["O", 0.5268, 0.7151, 0.6399], ["O", 0.2273, 0.0469, 0.8404], ["O", 0.5793, 0.0283, 0.8044], ["O", 0.6763, 0.1197, 0.9027], ["O", 0.9967, 0.1495, 0.7897], ["Ba", 0.9694, 0.9981, 0.6051], ["O", 0.2008, 0.3889, 0.8528], ["Zr", 0.2211, 0.1406, 0.7316], ["Ba", 0.9986, 0.565, 0.9394], ["Zr", 0.1395, 0.875, 0.8626], ["O", 0.5014, 0.6638, 0.9777], ["O", 0.2309, 0.7966, 0.7833], ["Zr", 0.306, 0.9839, 0.6174], ["O", 0.1569, 0.8816, 0.5896], ["Ba", 0.8238, 0.1517, 0.9433], ["Zr", 0.988, 0.2686, 0.7606], ["O", 0.8271, 0.6562, 0.9631], ["O", 0.8456, 0.8769, 0.6977], ["O", 0.136, 0.6025, 0.6538], ["Zr", 0.6654, 0.6748, 0.7925], ["Ba", 0.0477, 0.9459, 0.7987], ["Zr", 0.0233, 0.9661, 0.6718], ["Ba", 0.3762, 0.5376, 0.7399], ["O", 0.6481, 0.4965, 0.6393], ["Zr", 0.0951, 0.6461, 0.6895], ["O", 0.5624, 0.6253, 0.6954], ["O", 0.1315, 0.9557, 0.6392], ["O", 0.5074, 0.508, 0.5914], ["Ba", 0.0029, 0.5594, 0.8012], ["O", 0.4298, 0.1734, 0.6373], ["O", 0.3478, 0.4077, 0.9195], ["O", 0.7989, 0.1689, 0.739], ["O", 0.2608, 0.4606, 0.639], ["Ba", 0.2264, 0.6095, 0.8711], ["O", 0.6317, 0.9469, 0.6832], ["O", 0.6786, 0.337, 0.5903], ["O", 0.0835, 0.2176, 0.7309], ["O", 0.4542, 0.6711, 0.7856], ["O", 0.1365, 0.4578, 0.7695], ["Ba", 0.5419, 0.0396, 0.8571], ["O", 0.1379, 0.3582, 0.9648], ["Ba", 0.3745, 0.3639, 0.6615], ["O", 0.2703, 0.8837, 0.8903], ["O", 0.5381, 0.2779, 0.9062], ["Ba", 0.9923, 0.8712, 0.9291], ["Ba", 0.7869, 0.6243, 0.715], ["O", 0.2562, 0.7595, 0.7149], ["Ba", 0.6871, 0.9024, 0.7383], ["O", 0.8037, 0.533, 0.9076], ["Ba", 0.6058, 0.1968, 0.764], ["Ba", 0.9721, 0.67, 0.6254], ["Ba", 0.5921, 0.483, 0.9377], ["Ba", 0.0068, 0.3341, 0.62], ["O", 0.3446, 0.2106, 0.9615], ["O", 0.4633, 0.0269, 0.5908], ["O", 0.8253, 0.136, 0.5909], ["Zr", 0.2811, 0.8839, 0.7458], ["O", 0.0145, 0.7648, 0.6832], ["O", 0.6478, 0.63, 0.7544], ["O", 0.941, 0.3657, 0.907], ["O", 0.5601, 0.535, 0.8204], ["Zr", 0.3205, 0.6534, 0.6308], ["Ba", 0.3459, 0.2764, 0.8762], ["Ba", 0.6345, 0.9908, 0.621], ["O", 0.82, 0.6888, 0.5907], ["O", 0.5828, 0.0287, 0.9662], ["Ba", 0.4437, 0.0223, 0.6826], ["O", 0.3841, 0.0763, 0.7286], ["O", 0.1345, 0.2483, 0.589], ["Zr", 0.7888, 0.081, 0.8063], ["O", 0.0605, 0.6829, 0.8463], ["O", 0.8425, 0.2758, 0.7895], ["O", 0.7343, 0.2519, 0.6478], ["Ba", 0.4172, 0.0347, 0.9315], ["O", 0.3307, 0.6783, 0.593], ["Ba", 0.8805, 0.2172, 0.6897], ["O", 0.7452, 0.8905, 0.7911], ["O", 0.9777, 0.1012, 0.6556], ["O", 0.2027, 0.1087, 0.6914], ["Ba", 0.7853, 0.6071, 0.8548]]}, "structure_after_r2scan": {"lattice_angstrom": [[9.567, 5.524, 0.0], [-9.567, 5.524, 0.0], [0.0, 0.0, 50.629]], "sites_fractional": [["Ga", 0.001, 0.5049, 0.5566], ["Ga", 0.1682, 0.8373, 0.5548], ["Ga", 0.999, 0.9974, 0.5429], ["Ga", 0.1682, 0.3288, 0.5578], ["Ga", 0.3314, 0.666, 0.557], ["Ga", 0.3348, 0.1671, 0.5476], ["Ga", 0.4993, 0.5023, 0.5563], ["Ga", 0.6671, 0.8324, 0.5551], ["Ga", 0.5009, 0.0033, 0.5544], ["Ga", 0.6714, 0.3341, 0.5546], ["Ga", 0.8294, 0.666, 0.5548], ["Ga", 0.8388, 0.1699, 0.556], ["N", 0.1695, 0.6719, 0.5425], ["N", 0.3342, 0.0006, 0.5402], ["N", 0.1679, 0.1662, 0.5396], ["N", 0.3316, 0.4986, 0.5432], ["N", 0.4996, 0.8338, 0.5429], ["N", 0.5018, 0.3358, 0.5422], ["N", 0.6643, 0.6661, 0.5412], ["N", 0.8322, 0.9998, 0.5406], ["N", 0.6703, 0.1669, 0.5418], ["N", 0.8338, 0.5027, 0.5417], ["N", 0.9991, 0.8295, 0.5405], ["N", 0.0052, 0.3373, 0.5429], ["Ga", 0.1673, 0.6663, 0.504], ["Ga", 0.3336, 0.9982, 0.502], ["Ga", 0.1686, 0.1703, 0.5009], ["Ga", 0.3331, 0.5003, 0.5044], ["Ga", 0.499, 0.8324, 0.504], ["Ga", 0.5031, 0.3367, 0.5028], ["Ga", 0.6663, 0.6666, 0.5033], ["Ga", 0.8288, 0.0001, 0.502], ["Ga", 0.6674, 0.1668, 0.5035], ["Ga", 0.8343, 0.5005, 0.5035], ["Ga", 0.9997, 0.8286, 0.5018], ["Ga", 0.001, 0.3346, 0.5044], ["N", 0.0, 0.5, 0.4902], ["N", 0.1667, 0.8333, 0.4902], ["N", 0.0, 0.0, 0.4902], ["N", 0.1667, 0.3333, 0.4902], ["N", 0.3333, 0.6667, 0.4902], ["N", 0.3333, 0.1667, 0.4902], ["N", 0.5, 0.5, 0.4902], ["N", 0.6667, 0.8333, 0.4902], ["N", 0.5, 0.0, 0.4902], ["N", 0.6667, 0.3333, 0.4902], ["N", 0.8333, 0.6667, 0.4902], ["N", 0.8333, 0.1667, 0.4902], ["Ga", 0.0, 0.5, 0.4516], ["Ga", 0.1667, 0.8333, 0.4516], ["Ga", 0.0, 0.0, 0.4516], ["Ga", 0.1667, 0.3333, 0.4516], ["Ga", 0.3333, 0.6667, 0.4516], ["Ga", 0.3333, 0.1667, 0.4516], ["Ga", 0.5, 0.5, 0.4516], ["Ga", 0.6667, 0.8333, 0.4516], ["Ga", 0.5, 0.0, 0.4516], ["Ga", 0.6667, 0.3333, 0.4516], ["Ga", 0.8333, 0.6667, 0.4516], ["Ga", 0.8333, 0.1667, 0.4516], ["N", 0.1667, 0.6667, 0.4389], ["N", 0.3333, 1.0, 0.4389], ["N", 0.1667, 0.1667, 0.4389], ["N", 0.3333, 0.5, 0.4389], ["N", 0.5, 0.8333, 0.4389], ["N", 0.5, 0.3333, 0.4389], ["N", 0.6667, 0.6667, 0.4389], ["N", 0.8333, 1.0, 0.4389], ["N", 0.6667, 0.1667, 0.4389], ["N", 0.8333, 0.5, 0.4389], ["N", 0.0, 0.8333, 0.4389], ["N", 1.0, 0.3333, 0.4389], ["Ga", 0.1667, 0.6667, 0.4003], ["Ga", 0.3333, 1.0, 0.4003], ["Ga", 0.1667, 0.1667, 0.4003], ["Ga", 0.3333, 0.5, 0.4003], ["Ga", 0.5, 0.8333, 0.4003], ["Ga", 0.5, 0.3333, 0.4003], ["Ga", 0.6667, 0.6667, 0.4003], ["Ga", 0.8333, 1.0, 0.4003], ["Ga", 0.6667, 0.1667, 0.4003], ["Ga", 0.8333, 0.5, 0.4003], ["Ga", 0.0, 0.8333, 0.4003], ["Ga", 1.0, 0.3333, 0.4003], ["N", 0.0, 0.5, 0.3876], ["N", 0.1667, 0.8333, 0.3876], ["N", 0.0, 0.0, 0.3876], ["N", 0.1667, 0.3333, 0.3876], ["N", 0.3333, 0.6667, 0.3876], ["N", 0.3333, 0.1667, 0.3876], ["N", 0.5, 0.5, 0.3876], ["N", 0.6667, 0.8333, 0.3876], ["N", 0.5, 0.0, 0.3876], ["N", 0.6667, 0.3333, 0.3876], ["N", 0.8333, 0.6667, 0.3876], ["N", 0.8333, 0.1667, 0.3876], ["Ga", 0.0, 0.5, 0.349], ["Ga", 0.1667, 0.8333, 0.349], ["Ga", 0.0, 0.0, 0.349], ["Ga", 0.1667, 0.3333, 0.349], ["Ga", 0.3333, 0.6667, 0.349], ["Ga", 0.3333, 0.1667, 0.349], ["Ga", 0.5, 0.5, 0.349], ["Ga", 0.6667, 0.8333, 0.349], ["Ga", 0.5, 0.0, 0.349], ["Ga", 0.6667, 0.3333, 0.349], ["Ga", 0.8333, 0.6667, 0.349], ["Ga", 0.8333, 0.1667, 0.349], ["N", 0.1667, 0.6667, 0.3363], ["N", 0.3333, 1.0, 0.3363], ["N", 0.1667, 0.1667, 0.3363], ["N", 0.3333, 0.5, 0.3363], ["N", 0.5, 0.8333, 0.3363], ["N", 0.5, 0.3333, 0.3363], ["N", 0.6667, 0.6667, 0.3363], ["N", 0.8333, 1.0, 0.3363], ["N", 0.6667, 0.1667, 0.3363], ["N", 0.8333, 0.5, 0.3363], ["N", 0.0, 0.8333, 0.3363], ["N", 1.0, 0.3333, 0.3363], ["H", 0.3333, 1.0, 0.3162], ["H", 0.1667, 0.1667, 0.3162], ["H", 0.3333, 0.5, 0.3162], ["H", 0.5, 0.8333, 0.3162], ["H", 0.6667, 0.6667, 0.3162], ["H", 0.6667, 0.1667, 0.3162], ["H", 0.8333, 0.5, 0.3162], ["H", 0.0, 0.8333, 0.3162], ["H", 1.0, 0.3333, 0.3162], ["Ga", 0.988, 0.4843, 0.003], ["Ga", 0.1638, 0.8321, 0.9947], ["Ga", 0.9985, 0.0069, 0.9976], ["Ga", 0.1611, 0.3328, 0.0006], ["Ga", 0.3464, 0.6629, 0.0001], ["Ga", 0.3332, 0.1734, 0.9971], ["Ga", 0.5035, 0.5214, 0.0017], ["Ga", 0.6457, 0.8202, 0.0003], ["Ga", 0.5049, 0.0026, 0.9997], ["Ga", 0.686, 0.3405, 0.0012], ["Ga", 0.8339, 0.6697, 0.9982], ["Ga", 0.8258, 0.1806, 0.0029], ["N", 0.1669, 0.6599, 0.0086], ["N", 0.3326, 0.0028, 0.0096], ["N", 0.1672, 0.1686, 0.0123], ["N", 0.3273, 0.4928, 0.0144], ["N", 0.4929, 0.835, 0.0147], ["N", 0.5098, 0.3452, 0.0085], ["N", 0.6754, 0.6741, 0.0144], ["N", 0.8218, 0.0009, 0.0095], ["N", 0.6586, 0.1685, 0.0156], ["N", 0.8385, 0.5107, 0.0146], ["N", 0.0016, 0.839, 0.0106], ["N", 0.9995, 0.3291, 0.0157], ["Ga", 0.1676, 0.6672, 0.0498], ["Ga", 0.3328, 0.0001, 0.0493], ["Ga", 0.1667, 0.1666, 0.0506], ["Ga", 0.3319, 0.4989, 0.0522], ["Ga", 0.4994, 0.834, 0.0521], ["Ga", 0.501, 0.3345, 0.0499], ["Ga", 0.6691, 0.668, 0.052], ["Ga", 0.8319, 0.9994, 0.05], ["Ga", 0.6649, 0.1662, 0.0528], ["Ga", 0.8335, 0.5021, 0.0523], ["Ga", 0.0004, 0.8341, 0.0495], ["Ga", 0.0009, 0.3329, 0.0531], ["N", 0.0, 0.5, 0.0639], ["N", 0.1667, 0.8333, 0.0639], ["N", 0.0, 0.0, 0.0639], ["N", 0.1667, 0.3333, 0.0639], ["N", 0.3333, 0.6667, 0.0639], ["N", 0.3333, 0.1667, 0.0639], ["N", 0.5, 0.5, 0.0639], ["N", 0.6667, 0.8333, 0.0639], ["N", 0.5, 0.0, 0.0639], ["N", 0.6667, 0.3333, 0.0639], ["N", 0.8333, 0.6667, 0.0639], ["N", 0.8333, 0.1667, 0.0639], ["Ga", 0.0, 0.5, 0.1026], ["Ga", 0.1667, 0.8333, 0.1026], ["Ga", 0.0, 0.0, 0.1026], ["Ga", 0.1667, 0.3333, 0.1026], ["Ga", 0.3333, 0.6667, 0.1026], ["Ga", 0.3333, 0.1667, 0.1026], ["Ga", 0.5, 0.5, 0.1026], ["Ga", 0.6667, 0.8333, 0.1026], ["Ga", 0.5, 0.0, 0.1026], ["Ga", 0.6667, 0.3333, 0.1026], ["Ga", 0.8333, 0.6667, 0.1026], ["Ga", 0.8333, 0.1667, 0.1026], ["N", 0.1667, 0.6667, 0.1152], ["N", 0.3333, 1.0, 0.1152], ["N", 0.1667, 0.1667, 0.1152], ["N", 0.3333, 0.5, 0.1152], ["N", 0.5, 0.8333, 0.1152], ["N", 0.5, 0.3333, 0.1152], ["N", 0.6667, 0.6667, 0.1152], ["N", 0.8333, 1.0, 0.1152], ["N", 0.6667, 0.1667, 0.1152], ["N", 0.8333, 0.5, 0.1152], ["N", 0.0, 0.8333, 0.1152], ["N", 1.0, 0.3333, 0.1152], ["Ga", 0.1667, 0.6667, 0.1539], ["Ga", 0.3333, 1.0, 0.1539], ["Ga", 0.1667, 0.1667, 0.1539], ["Ga", 0.3333, 0.5, 0.1539], ["Ga", 0.5, 0.8333, 0.1539], ["Ga", 0.5, 0.3333, 0.1539], ["Ga", 0.6667, 0.6667, 0.1539], ["Ga", 0.8333, 1.0, 0.1539], ["Ga", 0.6667, 0.1667, 0.1539], ["Ga", 0.8333, 0.5, 0.1539], ["Ga", 0.0, 0.8333, 0.1539], ["Ga", 1.0, 0.3333, 0.1539], ["N", 0.0, 0.5, 0.1665], ["N", 0.1667, 0.8333, 0.1665], ["N", 0.0, 0.0, 0.1665], ["N", 0.1667, 0.3333, 0.1665], ["N", 0.3333, 0.6667, 0.1665], ["N", 0.3333, 0.1667, 0.1665], ["N", 0.5, 0.5, 0.1665], ["N", 0.6667, 0.8333, 0.1665], ["N", 0.5, 0.0, 0.1665], ["N", 0.6667, 0.3333, 0.1665], ["N", 0.8333, 0.6667, 0.1665], ["N", 0.8333, 0.1667, 0.1665], ["Ga", 0.0, 0.5, 0.2052], ["Ga", 0.1667, 0.8333, 0.2052], ["Ga", 0.0, 0.0, 0.2052], ["Ga", 0.1667, 0.3333, 0.2052], ["Ga", 0.3333, 0.6667, 0.2052], ["Ga", 0.3333, 0.1667, 0.2052], ["Ga", 0.5, 0.5, 0.2052], ["Ga", 0.6667, 0.8333, 0.2052], ["Ga", 0.5, 0.0, 0.2052], ["Ga", 0.6667, 0.3333, 0.2052], ["Ga", 0.8333, 0.6667, 0.2052], ["Ga", 0.8333, 0.1667, 0.2052], ["N", 0.1667, 0.6667, 0.2178], ["N", 0.3333, 1.0, 0.2178], ["N", 0.1667, 0.1667, 0.2178], ["N", 0.3333, 0.5, 0.2178], ["N", 0.5, 0.8333, 0.2178], ["N", 0.5, 0.3333, 0.2178], ["N", 0.6667, 0.6667, 0.2178], ["N", 0.8333, 1.0, 0.2178], ["N", 0.6667, 0.1667, 0.2178], ["N", 0.8333, 0.5, 0.2178], ["N", 0.0, 0.8333, 0.2178], ["N", 1.0, 0.3333, 0.2178], ["H", 0.3333, 1.0, 0.238], ["H", 0.1667, 0.1667, 0.238], ["H", 0.3333, 0.5, 0.238], ["H", 0.5, 0.8333, 0.238], ["H", 0.6667, 0.6667, 0.238], ["H", 0.6667, 0.1667, 0.238], ["H", 0.8333, 0.5, 0.238], ["H", 0.0, 0.8333, 0.238], ["H", 1.0, 0.3333, 0.238], ["O", 0.1529, 0.8172, 0.9589], ["Zr", 0.6956, 0.282, 0.8979], ["Ba", 0.3379, 0.4037, 0.8054], ["O", 0.8304, 0.8277, 0.6433], ["O", 0.8898, 0.6732, 0.8037], ["O", 0.0756, 0.1204, 0.9101], ["Zr", 0.458, 0.8055, 0.7937], ["O", 0.9837, 0.7965, 0.8808], ["Zr", 0.1851, 0.2382, 0.9413], ["O", 0.0012, 0.5242, 0.5916], ["O", 0.6832, 0.8366, 0.5909], ["O", 0.5042, 0.9093, 0.7539], ["O", 0.3912, 0.3058, 0.7527], ["Zr", 0.6563, 0.3383, 0.6273], ["O", 0.4111, 0.7484, 0.8308], ["O", 0.1747, 0.9581, 0.7533], ["O", 0.9602, 0.4881, 0.7034], ["Zr", 0.6639, 0.6694, 0.6134], ["O", 0.8198, 0.0523, 0.844], ["O", 0.706, 0.2896, 0.8597], ["O", 0.833, 0.3346, 0.977], ["O", 0.3734, 0.8727, 0.6393], ["O", 0.0032, 0.0439, 0.9623], ["Zr", 0.691, 0.8192, 0.6725], ["Ba", 0.9832, 0.2354, 0.8741], ["O", 0.5502, 0.7337, 0.6397], ["O", 0.2455, 0.9916, 0.8432], ["O", 0.6162, 0.0061, 0.8025], ["O", 0.6342, 0.0708, 0.903], ["O", 0.0334, 0.1346, 0.7893], ["Ba", 0.9884, 0.0117, 0.6053], ["O", 0.2262, 0.3681, 0.8506], ["Zr", 0.2574, 0.1404, 0.7334], ["Ba", 0.9671, 0.5368, 0.9381], ["Zr", 0.1512, 0.8163, 0.8646], ["O", 0.5, 0.6636, 0.977], ["O", 0.2686, 0.7853, 0.7818], ["Zr", 0.3256, 0.9873, 0.6167], ["O", 0.169, 0.8911, 0.5892], ["Ba", 0.7978, 0.0994, 0.9404], ["Zr", 0.0224, 0.2561, 0.7612], ["O", 0.8063, 0.6334, 0.9631], ["O", 0.8721, 0.9031, 0.6965], ["O", 0.1487, 0.6172, 0.6514], ["Zr", 0.7102, 0.6593, 0.7906], ["Ba", 0.0804, 0.9309, 0.8007], ["Zr", 0.0447, 0.9697, 0.6726], ["Ba", 0.3915, 0.525, 0.737], ["O", 0.6802, 0.5209, 0.6396], ["Zr", 0.1108, 0.6524, 0.6878], ["O", 0.5904, 0.6736, 0.6992], ["O", 0.1628, 0.9776, 0.639], ["O", 0.5201, 0.5175, 0.5921], ["Ba", 0.0455, 0.5496, 0.8005], ["O", 0.4622, 0.1762, 0.636], ["O", 0.319, 0.3844, 0.9171], ["O", 0.8374, 0.1633, 0.7397], ["O", 0.2777, 0.4793, 0.6442], ["Ba", 0.2951, 0.5994, 0.8709], ["O", 0.6661, 0.9817, 0.678], ["O", 0.6759, 0.331, 0.59], ["O", 0.126, 0.2246, 0.7302], ["O", 0.5024, 0.6631, 0.7801], ["O", 0.1701, 0.4484, 0.7693], ["Ba", 0.5477, 0.0076, 0.8546], ["O", 0.1365, 0.3534, 0.9652], ["Ba", 0.3169, 0.2942, 0.6529], ["O", 0.2866, 0.8253, 0.8907], ["O", 0.4975, 0.2334, 0.9085], ["Ba", 0.9694, 0.8518, 0.9302], ["Ba", 0.7826, 0.5997, 0.7071], ["O", 0.2744, 0.7726, 0.712], ["Ba", 0.722, 0.8836, 0.7395], ["O", 0.762, 0.4887, 0.9075], ["Ba", 0.6461, 0.1876, 0.7643], ["Ba", 0.9882, 0.6868, 0.6247], ["Ba", 0.5591, 0.4543, 0.9372], ["Ba", 0.0277, 0.3578, 0.6201], ["O", 0.3283, 0.203, 0.961], ["O", 0.4729, 0.0179, 0.5895], ["O", 0.8538, 0.1488, 0.5908], ["Zr", 0.3148, 0.8838, 0.7455], ["O", 0.0199, 0.7624, 0.6807], ["O", 0.7108, 0.6241, 0.7523], ["O", 0.8897, 0.3188, 0.9125], ["O", 0.5956, 0.5179, 0.8174], ["Zr", 0.3414, 0.6649, 0.6314], ["Ba", 0.304, 0.2158, 0.8769], ["Ba", 0.6565, 0.0135, 0.6209], ["O", 0.8305, 0.7001, 0.5902], ["O", 0.5723, 0.0101, 0.9667], ["Ba", 0.4578, 0.0274, 0.6825], ["O", 0.4212, 0.0816, 0.73], ["O", 0.1679, 0.2687, 0.591], ["Zr", 0.8257, 0.0644, 0.8068], ["O", 0.0811, 0.6265, 0.8489], ["O", 0.8804, 0.2614, 0.7913], ["O", 0.773, 0.2816, 0.6462], ["Ba", 0.3952, 0.9903, 0.9321], ["O", 0.3256, 0.665, 0.5932], ["Ba", 0.9069, 0.2192, 0.6904], ["O", 0.7889, 0.874, 0.7921], ["O", 0.0361, 0.1312, 0.656], ["O", 0.2277, 0.0932, 0.6928], ["Ba", 0.7941, 0.5601, 0.8539]]}, "definitions": "The barrier for holes is the channel's valence edge less the insulator's, and that for electrons is the insulator's conduction edge less the channel's. By our own rule, the glass's valence edge passes over one filled level for every 20 anions, which in oxides usually puts it 0.2 to 0.7 eV under the highest, and with nitrogen can put it further. Its conduction edge passes over up to as many empty levels that are spread over fewer than ten atoms.", "run_times": ["r²SCAN and HSE06 on the channel's crystal (4 atoms): 11 s on 16 vCPUs (Intel Xeon).", "melt, quench and vibrations of the glass with PET-MAD, 6 runs (96 atoms): 1,481 to 2,166 s each on 4 vCPUs (AMD EPYC).", "r²SCAN relaxation of the glass in the DFT code, 6 runs (96 atoms): 141 to 1,249 s each on 16 vCPUs (AMD EPYC, Intel Xeon).", "levels of the glass in the DFT code, once with HSE06 and twice with dielectric-dependent PBE0, 6 runs (96 atoms): 298 to 543 s each on 16 vCPUs (AMD EPYC, Intel Xeon).", "melt and quench of the insulator on the channel with PET-MAD, 10 runs (273 atoms): 632 to 1,555 s each on 16 vCPUs (AMD EPYC, Intel Xeon).", "r²SCAN relaxation of the stack in the DFT code, 10 runs (363 atoms): 518 to 1,378 s each on 16 vCPUs (AMD EPYC, Intel Xeon)."]}